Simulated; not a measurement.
{"formula": "CsLiPuO3", "space_group": "P2_1/m", "property": "band gap", "method": {"name": "HSE06, without phonons or spin–orbit coupling", "program": "dft", "known_error": "We have no test on such magnets, and in our tests on four magnetic dioxides of actinides HSE06 missed the measured gap by 0.3 eV on average."}, "notes": ["The least direct gap is taken within one spin.", "HSE06's band edges were sought on its k-mesh, at points where the ground state's bands lie at or near their edges, and where its own levels pointed to a narrower gap. So a place that symmetry doesn't fix is usually taken from those bands, and is only rough.", "Spin–orbit coupling, which is left out, splits a partly filled f shell, and may change this gap markedly.", "Coordinates of k are in the reciprocal axes of the conventional cell.", "The remaining notes are on the crystal's structure and ground state.", "A partly filled 5f shell has several states in r²SCAN, and a calculation can end in one that is up to 0.1 eV per atom above the lowest, with another gap and another ranking of the magnetic orders.", "r²SCAN puts the filled 5f levels of plutonium too high and the empty ones too low, so the real gap may be much wider than r²SCAN's, as it was by 1.5 to 2 eV in our tests of three dioxides.", "r²SCAN can choose the wrong magnetic order, or give one to a crystal that really has none."], "caution": "The crystal's structure or ground state is in some doubt; see the notes after the results.", "structure": {"cell": {"a": 7.953, "b": 3.598, "c": 8.071, "beta": 110.7}, "sites": [["Cs", "2e", 0.2182, 0.25, 0.2638], ["Li", "2e", 0.0711, 0.25, 0.5954], ["Pu", "2e", 0.6814, 0.25, 0.1553], ["O", "2e", 0.153, 0.25, 0.8537], ["O", "2e", 0.5137, 0.25, 0.8622], ["O", "2e", 0.8303, 0.25, 0.4309]], "relaxed_in": "r²SCAN", "starting_structure": "a calculated one from the Alexandria database"}, "values": {"band_gap_eV": 2.69, "gap_type": "indirect", "valence_top_at": "zone-boundary point k = (0.5, 0, 0)", "conduction_bottom_at": "near k = (0.49, 0.25, −0.49)", "least_direct_gap_eV": 2.9, "least_direct_gap_at": "Γ", "band_gap_with_spin_orbit_eV": null}, "ground_state": {"method": "r²SCAN", "program": "dft", "energy_above_hull_meV_per_atom": 0, "band_gap_eV": 0.83, "band_gap_with_spin_orbit_eV": 0.8, "magnetic_order": "ferromagnetic", "kind_of_order_is_decided_in_this_method": false}, "notes_on_the_results": {"notes": ["Both edges belong to the majority spin.", "HSE06 with spin–orbit coupling isn't set up here for magnets. The change that the coupling makes in r²SCAN would leave a gap of 2.66 eV, but what it does to this partly filled shell there needn't hold in HSE06.", "The remaining notes are on the crystal's structure and ground state.", "The ground state's moments on plutonium are the spins alone, without the orbital moments that spin–orbit coupling brings. The real moments on plutonium, and their order, may be quite different, or they may vanish.", "The magnetic order is undecided, since the lowest states are too close to rank with confidence."]}, "run_times": {"this_property": ["HSE06 single point with band energies, 2 runs (12 atoms, 48 k-points, bands at 8 k-points, spin-polarised): 4.5 to 5.1 min each on 16 vCPUs (Intel Xeon).", "PBEsol+U single point, 2 runs (12 atoms, 12 k-points, spin-polarised): 12 to 13 s each on 4 vCPUs (Intel Xeon).", "PBEsol+U search for the lowest filling of the orbitals (12 atoms, 12 k-points, spin-polarised, light settings): 43 s on 4 vCPUs (Intel Xeon).", "Together these used 2.6 vCPU-hours."]}}